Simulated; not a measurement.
{"series": "Loss of O2CH from MMe3(O2CH) as a radical, in the gas", "what_changes": "the central atom, M", "about": "These values are gathered from the members' own records, and the series may have further members that aren't given here. A pair of members is compared in the methods that have both. The methods disagree on it if two put it in opposite orders, each by more than any stated margin, and it's otherwise too close to tell if one is within that margin. Signs are counted likewise. A percentage is null where the mean size is within the margin. Agreement between methods doesn't show that they're right.", "quantities": [{"quantity": "the reaction's enthalpy at 298 K, in kJ/mol", "methods_and_checks": ["Single points, in Gaussian bases, on PBE0-D3(BJ) structures, with shared vibrational and spin–orbit terms. CCSD(T) is in a triple-zeta basis, with MP2's correction to quadruple zeta. A member may never have been made. The check that follows covers only the members that are marked as within it. On 36 measured main-group bond enthalpies (nearly all to H, halogens or alkyls, and none of them to Ga or In), ωB97M-V is off by a mean of 10 kJ/mol (3.1%), and passes the marks that were set beforehand."], "members": [{"member": "SiMe3(O2CH)", "note": "CCSD(T) is unsure for O2CH, whose T1 diagnostic is 0.050. The DFT code warned of O2CH in CCSD(T) (other roots, reference not lowest), so that method's value is less sure.", "ωB97M-V": 532.2, "PBE0-D3(BJ)": 488.0, "r²SCAN-D4": 468.4, "ωB97M(2)": 525.6, "CCSD(T)": 526.5}, {"member": "GeMe3(O2CH)", "note": "CCSD(T) is unsure for O2CH, whose T1 diagnostic is 0.050. The DFT code warned of O2CH in CCSD(T) (other roots, reference not lowest), so that method's value is less sure.", "ωB97M-V": 445.8, "PBE0-D3(BJ)": 418.1, "r²SCAN-D4": 397.9, "ωB97M(2)": 449.0, "CCSD(T)": 451.0}, {"member": "SnMe3(O2CH)", "note": "CCSD(T) is unsure for O2CH, whose T1 diagnostic is 0.050. The DFT code warned of O2CH in CCSD(T) (other roots, reference not lowest), so that method's value is less sure.", "ωB97M-V": 418.1, "PBE0-D3(BJ)": 389.9, "r²SCAN-D4": 371.2, "ωB97M(2)": 419.6, "CCSD(T)": 421.5}], "agreement": {"margin": 4.0, "all methods": {"on_each_member's_sign": {"agree": 3, "disagree": 0}, "on_each_pair's_order": {"agree": 3, "disagree": 0}}, "PBE0-D3(BJ) against ωB97M-V": {"on_each_member's_sign": {"agree": 3, "disagree": 0}, "on_each_pair's_order": {"agree": 3, "disagree": 0}, "mean_difference": -33.4, "mean_absolute_difference_as_percent_of_the_mean_size": 7.2, "mean_absolute_difference_in_changes_between_members_as_percent_of_their_mean_size": 14.5}, "r²SCAN-D4 against ωB97M-V": {"on_each_member's_sign": {"agree": 3, "disagree": 0}, "on_each_pair's_order": {"agree": 3, "disagree": 0}, "mean_difference": -52.9, "mean_absolute_difference_as_percent_of_the_mean_size": 11.4, "mean_absolute_difference_in_changes_between_members_as_percent_of_their_mean_size": 14.8}, "ωB97M(2) against ωB97M-V": {"on_each_member's_sign": {"agree": 3, "disagree": 0}, "on_each_pair's_order": {"agree": 3, "disagree": 0}, "mean_difference": -0.633, "mean_absolute_difference_as_percent_of_the_mean_size": 0.8, "mean_absolute_difference_in_changes_between_members_as_percent_of_their_mean_size": 8.6}, "CCSD(T) against ωB97M-V": {"on_each_member's_sign": {"agree": 3, "disagree": 0}, "on_each_pair's_order": {"agree": 3, "disagree": 0}, "mean_difference": 0.967, "mean_absolute_difference_as_percent_of_the_mean_size": 1.0, "mean_absolute_difference_in_changes_between_members_as_percent_of_their_mean_size": 9.6}}}]}